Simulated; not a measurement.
{"formula": "SiB3", "space_group": "Imma", "property": "surface energy and band edges", "of": {"face": "(0 1 0)", "termination": "half a plane of Si, with Si at 1.20 Å beneath it as cut"}, "method": {"name": "r²SCAN on a slab, with HSE06 for the band edges that are marked so", "program": "dft", "known_error": "In our tests on ten faces, ionisation energies were on average 0.4 eV off in HSE06 and 0.8 in r²SCAN, and up to 1.1 and 1.7 too low (MgO), and seven faces' affinities 0.3 and 0.4 eV off on average, and up to 0.9 and 1.2; the surface energy is untested."}, "notes": ["The band edges are the crystal's own, and leave out the face's states in the gap.", "The cut leaves half of one plane on each side, and a face that ends in a whole plane can have very different values.", "The cut breaks 15.4 Si–Si (2.33 to 2.58 Å) and 7.7 Si–B (2.03 Å) bonds per nm², for the two new faces together.", "The slab is bare and stoichiometric. A learned potential (PET-OMat) chose its cut and starting positions, from which r²SCAN relaxed it, with its middle held. A reconstruction may have been missed.", "The remaining notes are on the crystal's structure and ground state.", "The gap in r²SCAN is typically 20 to 30% too narrow, by our tests."], "caution": "Some of these results are doubtful; see the notes after them.", "values": {"surface_energy_J_per_m2": 2.07, "ionisation_energy_eV": 5.64, "electron_affinity_eV": 4.1, "ionisation_energy_hse06_eV": 6.06, "electron_affinity_hse06_eV": 3.88, "gap_at_face_eV": 0.56, "filled_surface_states_above_valence_top_eV": 0.81, "empty_surface_states_below_conduction_bottom_eV": 0.18, "tensile_surface_stress_averaged_over_directions_N_per_m": 2.2, "outer_atoms_move_out_from_slab_middle_A": {"Si": -0.77}}, "structure": {"cell": {"a": 8.364, "b": 12.555, "c": 6.205}, "sites": [["Si", "8h", 0, 0.1546, 0.0025], ["Si", "8i", 0.2315, 0.25, 0.5637], ["B", "8h", 0, 0.0691, 0.7287], ["B", "8h", 0, 0.0744, 0.2764], ["B", "16j", 0.1107, 0.1126, 0.5027], ["B", "16j", 0.1749, 0.0016, 0.3447]], "relaxed_in": "r²SCAN", "starting_structure": "a calculated one from the Materials Project", "slab": {"atoms": 96, "thickness_A": 18.8, "surface_cell": {"a": 6.21, "b": 8.36, "gamma": 90.0}}}, "ground_state": {"method": "r²SCAN", "program": "dft", "energy_above_hull_meV_per_atom": 0, "magnetic_order": "none"}, "notes_on_the_results": {"notes": ["Relaxing moves Si atoms by up to 1.3 Å, so the values are of a face that has rearranged, and may no longer end as it was cut.", "Another cut of this face, which the learned potential puts about as low or lower, wasn't calculated to the end or failed a check."]}, "run_times": {"this_property": ["The learned potential PET-OMat, first guess at the structure, which DFT may not use (32 atoms): 10 s on 4 vCPUs (Intel Xeon).", "The learned potential PET-OMat, screening and relaxations of candidate slabs, 4 runs: from 3.0 min (at most 128 atoms, 1 face) to 11 min (at most 128 atoms, 12 faces) on 16 vCPUs (AMD EPYC), summing to 24 min.", "r²SCAN single point, 17 runs: from 5 s (32 atoms, 120 k-points) to 6.7 min (192 atoms, 35 k-points, cell with vacuum) on 16 vCPUs, summing to 20 min.", "r²SCAN single point, 3 runs: from 10 s (32 atoms, 4×4×4 k-mesh) to 25 s (64 atoms, 4 k-points, cell with vacuum) on 4 vCPUs (AMD EPYC), summing to 52 s.", "r²SCAN relaxation in a fixed cell, 9 runs (cell with vacuum): from 48 s (64 atoms, 6 k-points, 4 steps) to 3.1 min (96 atoms, 25 k-points, 6 steps) on 16 vCPUs, summing to 16 min.", "r²SCAN single point with band energies, 3 runs (96 atoms, cell with vacuum): from 51 s (20 k-points, bands at 16 k-points) to 1.7 min (16 k-points, bands at 13 k-points) on 16 vCPUs (AMD EPYC), summing to 3.6 min.", "r²SCAN single point with band energies, 2 runs (32 atoms, bands at 1 k-point): 18 s (32 k-points) and 20 s (36 k-points) on 4 vCPUs (Intel Xeon).", "HSE06 single point with band energies (32 atoms, 36 k-points, bands at 2 k-points): 52 s on 16 vCPUs (AMD EPYC).", "HSE06 single point, 4 runs (64 atoms, cell with vacuum): from 3.0 min (4 k-points) to 29 min (9 k-points) on 16 vCPUs, summing to 40 min.", "Together these used 28 vCPU-hours.", "These runs were for 5 cuts of its faces together."]}}